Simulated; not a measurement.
{"formula": "ZrTiSb", "space_group": "I4/mmm", "property": "magnetic ordering temperature, exchange couplings and magnons", "method": {"name": "r²SCAN linear response, with a classical Monte Carlo", "program": "The DFT code and UppASD 6.0.2"}, "notes": ["The spins are turned slightly, with all the electrons free to relax, and the energy is mapped on E = −Σ J e·e over pairs of unit vectors, so a positive J favours parallel spins.", "The model leaves out anisotropy, which can hold a collinear order against a small gain.", "The Curie–Weiss temperature is much rougher than an ordering temperature, and can have the wrong sign where couplings compete.", "A coupling's neighbours are the number of such pairs that an atom of its first site has, on average.", "The values leave out spin–orbit coupling."], "caution": "Some of these results are doubtful; see the notes after them.", "values": {"neel_temperature_K": null, "mean_field_temperature_K": null, "curie_weiss_temperature_K": -34, "model_keeps_the_order": false, "magnon_bandwidth_meV": null, "mean_spins_with_what_they_induce_μB": {"Ti": 0.61}, "chief_couplings": [{"pair": "Ti–Ti", "distance_Å": 2.83, "neighbours": 2, "spins": "opposed", "J_meV": 1.6}, {"pair": "Ti–Ti", "distance_Å": 2.83, "neighbours": 2, "spins": "parallel", "J_meV": -0.3}, {"pair": "Ti–Ti", "distance_Å": 4.0, "neighbours": 1, "spins": "opposed", "J_meV": 8.9}, {"pair": "Ti–Ti", "distance_Å": 4.0, "neighbours": 1, "spins": "opposed", "J_meV": 4.0}, {"pair": "Ti–Ti", "distance_Å": 4.0, "neighbours": 2, "spins": "parallel", "J_meV": -2.3}, {"pair": "Ti–Ti", "distance_Å": 5.66, "neighbours": 4, "spins": "opposed", "J_meV": -6.2}, {"pair": "Ti–Ti", "distance_Å": 6.33, "neighbours": 8, "spins": "half opposed", "J_meV": {"from": -3.0, "to": 0.8}}, {"pair": "Ti–Ti", "distance_Å": 8.49, "neighbours": 2, "spins": "parallel", "J_meV": 3.3}, {"pair": "Ti–Ti", "distance_Å": 8.49, "neighbours": 2, "spins": "opposed", "J_meV": 2.2}, {"pair": "Ti–Ti", "distance_Å": 8.95, "neighbours": 2, "spins": "parallel", "J_meV": -1.6}, {"pair": "Ti–Ti", "distance_Å": 8.95, "neighbours": 2, "spins": "parallel", "J_meV": -0.6}, {"pair": "Ti–Ti", "distance_Å": 8.95, "neighbours": 4, "spins": "opposed", "J_meV": 0.1}, {"pair": "Ti–Ti", "distance_Å": 10.0, "neighbours": 16, "spins": "half opposed", "J_meV": {"from": -0.12, "to": 0.13}}, {"pair": "Ti–Ti", "distance_Å": 11.66, "neighbours": 2, "spins": "parallel", "J_meV": 1.1}, {"pair": "Ti–Ti", "distance_Å": 11.66, "neighbours": 2, "spins": "opposed", "J_meV": 0.6}, {"pair": "Ti–Ti", "distance_Å": 11.66, "neighbours": 4, "spins": "half opposed", "J_meV": 0.1}]}, "structure": {"cell": {"a": 4.001, "c": 15.495}, "sites": [["Zr", "4e", 0, 0, 0.1775], ["Ti", "4c", 0, 0.5, 0], ["Sb", "4e", 0, 0, 0.3688]], "relaxed_in": "r²SCAN", "starting_structure": "a calculated one from the Open Quantum Materials Database"}, "ground_state": {"method": "r²SCAN", "program": "dft", "energy_above_hull_meV_per_atom": 0, "magnetic_order": "antiferromagnetic", "kind_of_order_is_decided_in_this_method": null}, "notes_on_the_results": {"notes": ["In this calculation it is a metal.", "All of one atom's couplings add up to: Ti +11.4 meV. In such a sum each counts as positive where it favours this order. The model fades them out between 12 and 24 Å, and each sum is of the faded ones, though the chief couplings are given whole. Pairs that the crystal's symmetry relates have different couplings in this order, which no Heisenberg model on a rigid lattice would give. One cause may be that the order strains the cell, so that the pairs' lengths differ from those listed by up to 0.05 Å. The couplings are therefore averaged, and then add up to: Ti +26.2 meV. In the model, parallel spins lie 17 meV per spin above this order, with the structure held.", "Cooled in UppASD, the model ends in a spiral or canted state, 1.7 meV per spin below this order. That gain is 11.5% of the cooled state's energy. In that state the Ti–Ti pairs at 4.00 Å that are opposed in this order have a mean cosine of +0.31, and the Ti–Ti pairs at 8.49 Å that are opposed in this order have a mean cosine of +0.35. That is for the averaged couplings. With those that were calculated, a small turn lowers this order's energy markedly, so a canted state or another order may lie lower.", "In a classical Monte Carlo (UppASD) the cooled state orders at 46 K, against 115 K in mean field. Since that state isn't the collinear order that was calculated, neither of its temperatures is given as a value. Couplings from small turns may not hold so far from the calculated order, so they suggest only that turning some spins would lower it. In one direction its order has next to no stiffness, since its layers or chains are hardly coupled or since couplings cancel, and a lone layer or chain of such spins never quite orders. So the Monte Carlo's figure is only an estimate: the temperature at which the order spreads across the finite sample that was simulated, or across one of its layers. Whether and where the real crystal orders would depend on its anisotropy and on quantum fluctuations, which are left out.", "The response is on a k-mesh of 432 points, with a smearing of 0.1 eV.", "A metal's distant couplings converge slowly. In our test on 142 metals of up to 16 atoms, by the force theorem, a k-mesh 1.5 times as fine, with the couplings faded out by 36 Å, changed the mean-field temperature by a median 1%. It changed those stiffnesses and magnon speeds that we would give as values by a median 3%, and one in ten by over 14%, and it reversed the order's stability against small turns in 9 of the metals.", "The remaining notes are on the crystal's structure and ground state.", "Whether the kind of order is decided isn't given, since it didn't pass our checks.", "Only some starts reach its moments, and DFT often gives such a metal moments that the real one lacks, so this one's may not be real.", "In its magnetic order, a distortion strains the crystal by up to 0.5% and shifts atoms by up to 0.02 Å, which is averaged out in the structure that is given."]}, "run_times": {"this_property": ["r²SCAN single point (12 atoms, 80 k-points, spin-polarised, light settings): 27 s on 4 vCPUs (AMD EPYC).", "r²SCAN single point with exchange couplings (12 atoms, 432 k-points, spin-polarised): 12 min on 60 vCPUs (Intel Xeon).", "UppASD, classical Heisenberg Monte Carlo temperature scan with the model's ground state (4 spins and 1,840 couplings per cell, supercells of some thousands of spins): 47 min on 2 vCPUs (Intel Xeon).", "Together these used 14 vCPU-hours."]}}